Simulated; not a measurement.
{"material": "amorphous SiO₂/largely crystalline HfO₂ with an oxide layer of 75% Tc and 25% Na", "family": "dipole layers between amorphous silica and largely crystalline hafnia", "design": {"dopant": "Na", "codopant": "Tc", "share": 75}, "added_cations_1e14_per_cm2": {"Na": 1.81, "Tc": 5.44}, "method": "Learned potentials made this structure. NEP89 quenched the two films, and PET-MAD relaxed them, and then, with every mass set to 25 u, melted the middle of the stack at 5000 K, held it at 3200 K for 4.5 ps, cooled it to 1400 K in 9 ps and then to 100 K, and relaxed it. r²SCAN at 500 eV (PAW, Γ point, dipole correction) then relaxed it for up to 12 steps, towards 0.12 eV/Å. Atoms tagged 0 stayed where the potentials put them, and those tagged 2 moved as one body. The undoped stacks' and crystalline oxides' values were calculated beforehand in the DFT code, with the same PAW files. A threshold shift is the vacuum step of a blank, which is the same stack with a layer of HfO₂, less this stack's. In trials with Tc alone, no chain of bonds joined the silica to the hafnia in 8 of 11 cells. The shift of such a cell is that of two separate faces with the oxide between them, and not of a bonded gate stack.", "check_against_measurements": "This method missed its check: for six elements, differences between mean shifts were 0.32 V off, where 0.25 was allowed and predicting no change gives 0.44. That supports a large change's direction, and not its size. The other quantities are unchecked. No measured shift was compared for Na. No measured shift was compared for Tc.", "limits": "There is no silicon channel, gate metal or fixed charge, and the layer was put at the interface by hand. The potentials have no explicit long-range electrostatics. PET-MAD's energies favour large dipoles more than r²SCAN's do, so it probably exaggerates differences between layers. The slab's free faces can set its gap. The melt's height is fixed by an assumed volume for each oxide, which the added thickness mostly repeats.", "note": "This is one small glass. Its step scatters from glass to glass by 0.6 to 1.2 V, depending on the layer, so only the mean of many is a prediction. A state's shares are as the DFT code divides it among the atoms, and another division would give other shares.", "zero_of_the_shifts": "The blank only adds HfO₂ to HfO₂, which should shift nothing, yet its vacuum step lies 0.26 ± 0.05 V from that of the stack with no layer, for an unknown cause. So the zero of these shifts is unsure by about that much, and those from the blank were mostly more negative than the measured ones.", "r2SCAN": {"vacuum_step_hafnia_less_silica_eV": -0.434, "slab_gap_eV": 1.475, "highest_filled_state_shares": {"O": 0.95, "Si": 0.0, "Hf": 0.05, "Na": 0.0, "Tc": 0.0}, "lowest_empty_state_shares": {"O": 0.48, "Si": 0.0, "Hf": 0.03, "Na": 0.0, "Tc": 0.49}, "threshold_shift_V": -0.621, "largest_force_left_eV_per_angstrom": 0.256, "dopants": {"Na": {"effective_coordination_number": 3.21, "oxygen_bond_angstrom": 2.374, "share_of_its_oxygens_on_Si": 0.14, "share_of_its_oxygens_on_Hf": 0.43}, "Tc": {"effective_coordination_number": 4.06, "oxygen_bond_angstrom": 1.733, "share_of_its_oxygens_on_Si": 0.0, "share_of_its_oxygens_on_Hf": 0.42}}, "Si_O_Si_bridges": 48, "oxygens_on_one_Si": 0, "O_O_bonds": 0}, "structure_from_the_learned_potentials": {"cell_angstrom": [10.5, 10.5, 31.0], "elements": "O Si O O O Si Si Si Si O O Si O O Si O O Si O O O Si O O O O O Si Si Si O O O O O Si O Si O Si O O O Si Si O O O Si Si O O Si O Si O O O O O O Si O O Si O O O O O O Si Hf O O Hf O Hf O Hf O O Hf O Hf O O O O O Hf Hf Hf O O Hf O O O Hf O Hf O Hf O O O O Hf Hf Hf Hf O Hf O O O Hf O O O O O Hf O Hf O O O O Hf O O O O Hf O O O O O Hf O O Na O O Tc Tc Na O O O O Tc O O O O Tc O O O O O O O Tc O Tc O O O O", "tags": "000101101000011110101101111000110100010111000001100111101000011001010111222211211122221111112221221122221111221112222112212122111112211121222211111111111111111111111111111111", "positions_angstrom": [[9.705, 2.914, 5.105], [5.353, 4.503, 6.516], [2.316, 9.972, 5.63], [6.109, 3.763, 10.457], [0.91, 6.389, 7.446], [9.251, 6.251, 11.626], [5.288, 10.446, 11.527], [0.956, 6.766, 5.846], [1.657, 7.04, 11.48], [6.154, 0.969, 7.711], [7.594, 1.298, 5.543], [10.492, 2.656, 8.255], [0.578, 3.699, 7.16], [7.675, 8.633, 10.11], [4.943, 2.649, 10.7], [1.548, 7.232, 9.867], [2.224, 10.088, 10.011], [9.18, 1.547, 5.882], [5.301, 10.099, 9.926], [6.654, 5.392, 6.136], [1.093, 3.681, 11.495], [2.315, 9.913, 11.636], [1.204, 1.643, 8.633], [1.042, 0.225, 12.244], [8.142, 7.283, 12.295], [5.62, 1.545, 11.667], [9.126, 4.628, 11.838], [7.882, 5.614, 7.142], [3.874, 9.891, 6.166], [2.011, 6.292, 8.631], [0.215, 6.704, 12.11], [6.433, 6.284, 9.803], [5.508, 2.968, 5.999], [7.684, 9.675, 15.789], [10.183, 0.298, 5.532], [0.75, 9.684, 6.095], [4.953, 0.424, 5.464], [7.768, 7.187, 9.41], [9.308, 1.839, 7.48], [2.418, 4.398, 10.929], [10.174, 0.055, 10.005], [3.704, 3.493, 11.322], [0.666, 5.363, 5.023], [6.073, 1.426, 6.146], [3.725, 6.947, 6.329], [9.153, 5.271, 6.297], [5.13, 4.514, 8.137], [2.26, 4.821, 9.352], [10.017, 3.406, 11.192], [10.303, 4.247, 5.839], [4.221, 5.457, 5.871], [9.891, 3.36, 9.576], [1.001, 0.082, 9.058], [8.971, 9.843, 12.16], [6.318, 4.761, 9.217], [3.804, 10.355, 7.73], [9.6, 1.96, 11.791], [2.442, 7.147, 5.393], [4.506, 8.368, 6.091], [0.769, 9.697, 7.728], [0.193, 8.203, 5.629], [7.79, 8.814, 11.744], [6.375, 9.464, 12.223], [7.91, 7.113, 7.792], [4.909, 0.551, 8.68], [2.222, 8.378, 12.117], [7.689, 4.542, 8.363], [4.389, 1.943, 9.356], [3.37, 6.848, 7.925], [3.786, 10.352, 12.122], [9.094, 6.473, 10.024], [10.052, 0.409, 11.595], [0.883, 6.542, 25.538], [0.875, 2.54, 23.97], [0.883, 5.065, 24.154], [4.381, 1.288, 25.551], [6.289, 1.121, 21.77], [0.766, 7.288, 21.896], [2.633, 5.392, 25.97], [7.584, 2.143, 18.515], [2.805, 9.762, 19.112], [7.89, 8.973, 20.334], [6.13, 3.951, 24.444], [6.133, 0.14, 25.977], [0.879, 1.285, 25.55], [7.879, 10.319, 24.156], [6.275, 0.762, 18.733], [6.157, 3.601, 22.368], [9.541, 8.862, 22.323], [2.674, 5.79, 11.755], [6.081, 10.068, 20.346], [0.87, 2.278, 21.856], [7.881, 6.541, 25.541], [4.378, 7.789, 23.963], [0.881, 10.32, 24.149], [2.634, 4.827, 20.618], [2.63, 2.582, 25.925], [7.876, 2.542, 23.965], [5.977, 4.265, 14.699], [9.657, 10.057, 20.642], [6.134, 7.831, 25.918], [7.88, 1.29, 25.549], [4.382, 10.316, 24.162], [2.631, 3.95, 24.449], [9.585, 3.691, 22.097], [2.542, 1.127, 22.099], [2.602, 3.671, 22.345], [9.445, 6.367, 22.002], [6.131, 9.203, 24.446], [9.63, 9.206, 24.435], [4.41, 2.112, 21.884], [5.999, 4.818, 20.772], [4.395, 3.429, 20.416], [4.382, 6.536, 25.546], [2.625, 7.834, 25.916], [9.623, 2.586, 25.927], [7.877, 7.791, 23.956], [9.426, 4.993, 20.405], [2.631, 6.454, 22.012], [9.632, 5.396, 25.968], [4.38, 5.065, 24.155], [9.956, 7.877, 16.206], [9.631, 7.837, 25.906], [4.462, 7.49, 21.73], [4.378, 2.538, 23.965], [2.63, 9.202, 24.441], [2.889, 9.041, 22.107], [0.688, 4.15, 16.37], [7.608, 3.492, 20.204], [6.13, 8.917, 22.33], [7.752, 7.557, 21.839], [9.632, 0.142, 25.966], [6.131, 5.39, 25.969], [0.793, 5.843, 20.435], [0.952, 0.713, 20.344], [7.99, 2.22, 21.836], [2.626, 0.14, 25.969], [4.381, 5.928, 20.286], [7.88, 5.069, 24.153], [0.883, 7.791, 23.952], [6.128, 2.582, 25.92], [9.629, 3.953, 24.45], [6.079, 6.317, 22.192], [7.628, 6.031, 20.254], [5.157, 5.36, 12.795], [1.522, 7.668, 17.983], [4.381, 8.704, 16.301], [10.374, 7.952, 17.83], [5.559, 3.525, 16.19], [7.018, 6.878, 18.131], [1.365, 2.037, 17.838], [8.529, 1.168, 20.028], [0.899, 8.809, 20.617], [1.14, 3.343, 20.248], [8.644, 0.534, 15.488], [6.556, 3.813, 17.698], [5.014, 8.453, 20.071], [9.909, 9.52, 18.505], [3.904, 3.658, 16.428], [0.933, 3.65, 17.949], [8.699, 1.628, 16.94], [9.734, 3.879, 18.615], [2.275, 4.664, 18.465], [5.86, 1.881, 15.964], [10.21, 0.028, 15.13], [8.044, 1.36, 14.146], [5.442, 6.12, 16.691], [2.43, 10.157, 20.666], [5.078, 7.163, 14.073], [4.429, 7.137, 15.674], [4.2, 0.457, 20.651], [9.679, 1.057, 22.173], [9.469, 6.7, 18.65], [2.871, 6.482, 15.591]]}, "structure_after_r2SCAN": {"cell_angstrom": [10.5, 10.5, 31.0], "elements": "O Si O O O Si Si Si Si O O Si O O Si O O Si O O O Si O O O O O Si Si Si O O O O O Si O Si O Si O O O Si Si O O O Si Si O O Si O Si O O O O O O Si O O Si O O O O O O Si Hf O O Hf O Hf O Hf O O Hf O Hf O O O O O Hf Hf Hf O O Hf O O O Hf O Hf O Hf O O O O Hf Hf Hf Hf O Hf O O O Hf O O O O O Hf O Hf O O O O Hf O O O O Hf O O O O O Hf O O Na O O Tc Tc Na O O O O Tc O O O O Tc O O O O O O O Tc O Tc O O O O", "tags": "000101101000011110101101111000110100010111000001100111101000011001010111222211211122221111112221221122221111221112222112212122111112211121222211111111111111111111111111111111", "positions_angstrom": [[9.705, 2.914, 5.105], [5.353, 4.503, 6.516], [2.316, 9.972, 5.63], [6.095, 3.76, 10.45], [0.91, 6.389, 7.446], [9.232, 6.237, 11.628], [5.28, 10.444, 11.521], [0.956, 6.766, 5.846], [1.633, 7.043, 11.476], [6.154, 0.969, 7.711], [7.594, 1.298, 5.543], [10.492, 2.656, 8.255], [0.578, 3.699, 7.16], [7.677, 8.634, 10.089], [4.924, 2.652, 10.694], [1.532, 7.232, 9.858], [2.226, 10.094, 10.001], [9.18, 1.547, 5.882], [5.297, 10.092, 9.918], [6.654, 5.392, 6.136], [1.072, 3.696, 11.483], [2.308, 9.922, 11.626], [1.204, 1.643, 8.633], [1.045, 0.246, 12.231], [8.098, 7.269, 12.268], [5.596, 1.54, 11.644], [9.096, 4.618, 11.826], [7.882, 5.614, 7.142], [3.874, 9.891, 6.166], [2.011, 6.292, 8.631], [0.191, 6.697, 12.097], [6.432, 6.275, 9.813], [5.508, 2.968, 5.999], [7.214, 9.744, 15.525], [10.183, 0.298, 5.532], [0.75, 9.684, 6.095], [4.953, 0.424, 5.464], [7.771, 7.183, 9.408], [9.308, 1.839, 7.48], [2.402, 4.404, 10.927], [10.17, 0.058, 10.0], [3.675, 3.483, 11.292], [0.666, 5.363, 5.023], [6.073, 1.426, 6.146], [3.725, 6.947, 6.329], [9.153, 5.271, 6.297], [5.13, 4.514, 8.137], [2.253, 4.822, 9.344], [10.0, 3.401, 11.194], [10.303, 4.247, 5.839], [4.221, 5.457, 5.871], [9.879, 3.352, 9.573], [0.998, 0.084, 9.059], [8.979, 9.824, 12.137], [6.317, 4.751, 9.215], [3.804, 10.355, 7.73], [9.588, 1.956, 11.793], [2.442, 7.147, 5.393], [4.506, 8.368, 6.091], [0.769, 9.697, 7.728], [0.193, 8.203, 5.629], [7.79, 8.816, 11.721], [6.374, 9.454, 12.196], [7.91, 7.113, 7.792], [4.909, 0.551, 8.68], [2.174, 8.393, 12.094], [7.689, 4.542, 8.363], [4.388, 1.945, 9.34], [3.37, 6.848, 7.925], [3.781, 10.341, 12.116], [9.086, 6.46, 10.022], [10.052, 0.411, 11.594], [0.059, 6.811, 24.908], [0.051, 2.809, 23.34], [0.059, 5.334, 23.524], [3.557, 1.557, 24.921], [5.458, 1.418, 21.176], [-0.084, 7.501, 21.289], [1.809, 5.661, 25.34], [6.749, 2.455, 17.931], [1.985, 9.953, 18.535], [7.068, 9.258, 19.678], [5.307, 4.22, 23.814], [5.309, 0.409, 25.347], [0.056, 1.554, 24.92], [7.055, 10.588, 23.526], [5.437, 1.086, 18.136], [5.308, 3.892, 21.725], [8.675, 9.116, 21.681], [2.666, 5.803, 11.733], [5.299, 10.402, 19.751], [0.047, 2.568, 21.221], [7.058, 6.81, 24.911], [3.554, 8.058, 23.333], [0.057, 10.589, 23.519], [1.826, 5.102, 19.959], [1.806, 2.851, 25.295], [7.052, 2.81, 23.335], [5.658, 4.744, 14.38], [8.844, 10.309, 20.013], [5.31, 8.1, 25.288], [7.057, 1.559, 24.919], [3.558, 10.585, 23.532], [1.807, 4.219, 23.819], [8.803, 3.94, 21.458], [1.727, 1.404, 21.508], [1.793, 3.964, 21.71], [8.571, 6.615, 21.358], [5.307, 9.472, 23.816], [8.806, 9.475, 23.805], [3.589, 2.435, 21.263], [5.177, 5.103, 20.097], [3.577, 3.705, 19.769], [3.558, 6.805, 24.916], [1.801, 8.103, 25.286], [8.8, 2.855, 25.297], [7.053, 8.06, 23.326], [8.528, 5.305, 19.717], [1.811, 6.759, 21.362], [8.808, 5.665, 25.338], [3.557, 5.334, 23.525], [9.485, 8.011, 15.612], [8.808, 8.106, 25.276], [3.654, 7.767, 21.085], [3.554, 2.806, 23.335], [1.806, 9.471, 23.811], [2.159, 9.36, 21.476], [-0.192, 4.397, 15.786], [6.838, 3.79, 19.634], [5.306, 9.201, 21.702], [6.914, 7.836, 21.204], [8.809, 0.411, 25.336], [5.308, 5.659, 25.339], [-0.047, 6.038, 19.859], [0.176, 0.98, 19.676], [7.198, 2.497, 21.233], [1.803, 0.408, 25.339], [3.562, 6.226, 19.636], [7.057, 5.338, 23.523], [0.06, 8.06, 23.322], [5.304, 2.851, 25.29], [8.806, 4.222, 23.82], [5.253, 6.586, 21.547], [6.761, 6.371, 19.572], [5.319, 5.855, 12.434], [0.832, 7.811, 17.595], [3.918, 9.112, 15.893], [9.714, 8.098, 17.267], [4.883, 4.002, 15.713], [5.774, 7.7, 17.811], [0.618, 2.27, 17.161], [7.66, 1.416, 19.434], [0.109, 9.098, 20.123], [0.451, 3.528, 19.579], [8.081, 0.65, 15.142], [5.644, 4.201, 17.37], [4.271, 8.748, 19.437], [9.19, 9.666, 17.912], [3.216, 4.142, 15.589], [0.146, 3.864, 17.342], [7.985, 1.867, 16.47], [8.955, 4.047, 18.065], [1.484, 4.918, 17.81], [5.242, 2.353, 15.541], [9.695, 0.276, 14.86], [7.455, 1.327, 13.738], [4.596, 6.427, 16.246], [1.644, 10.467, 20.074], [4.573, 7.551, 13.652], [3.787, 7.574, 15.187], [3.364, 0.781, 19.985], [8.884, 1.308, 21.534], [8.752, 6.85, 18.037], [2.166, 7.148, 14.967]]}, "run_times": ["melt and quench of 2 cells with the learned potential PET-MAD, 64 runs (174 atoms): 2,402 to 5,936 s each on 4 vCPUs (AMD EPYC, Intel Xeon).", "r²SCAN relaxation, 128 runs (174 atoms): 200 to 1,229 s each on 16 vCPUs (AMD EPYC, Intel Xeon).", "HSE06 single point, 3 runs (174 atoms): 1,116 to 1,695 s each on 16 vCPUs (Intel Xeon)."]}